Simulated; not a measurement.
{"formula": "Cs2CuPu3O12", "space_group": "P-1", "property": "orbital make-up of the electronic states", "method": {"name": "r²SCAN+U (U = 1 eV on Pu), with Löwdin's projections of the states", "program": "dft", "known_error": "We haven't tested it with a U on an f shell, and without a U another choice of orbitals often changes a share by 10 to 60% of itself, and typically moves a centre by 0.1 eV, or by 0.3 for an early metal's d and 0.7 for a metal's p."}, "notes": ["The DFT code projects the states on free atoms' orbitals, made orthogonal by Löwdin's method, and our own script averages over energy, so counts and shares are approximate.", "A shell's centre is the mean energy of the middle 80% of its filled states, over all its element's atoms, and its marks are the means around their 10% and 90% points. Its count includes its share of the bonds, so a formally empty shell has one too.", "What a shell has below the lowest energy that is counted, as in the 2s bands of N, O and F, is left out, so its count can be short.", "Energies are from the valence-band top, and states are counted down to −12 eV, or −17 for Cs 5p. A shell may have gaps between its marks, so its centre is a mean and needn't be a level. Weight in a distant band can pull a mark far out, and the centre too.", "The U lowers the filled states of the shell that it acts on and raises the empty ones, so these figures depend on its size.", "In reality the 5f states of Pu are much changed by spin–orbit coupling and by correlation, which are left out, so their figures are only a rough guide.", "The shares of the highest filled and the lowest empty state are means over any states that are degenerate with them. Those within 0.3 eV can differ, since a flatter band nearby can outweigh that state.", "The rest of the states lies in shells that aren't named, such as most elements' outer s, or in no orbital, as between the atoms. Most metals' empty p shells aren't projected on, so their neighbours' counts and shares take in part of that weight.", "The empty d shell of Cs isn't projected on, so the other atoms' shares take in part of that weight.", "The d shell of Pu is wide enough to take in part of the neighbours' states, so its weight in the filled states can be too high.", "These states are calculated without spin–orbit coupling, which would split Cs 5p.", "The remaining notes are on the crystal's structure and ground state.", "With spin–orbit coupling a gap in r²SCAN+U is usually too narrow, so it needn't be nearer the real one than the gap without.", "r²SCAN+U can choose the wrong magnetic order, or give one to a crystal that really has none.", "With a U, an order of the f orbitals can distort a crystal far more than it really does."], "caution": "The crystal's structure or ground state is in some doubt; see the notes after the results.", "values": {"filled_shells": {"Cs 5p": {"electrons_per_atom": 5.9, "centre_eV": -7.13, "lower_mark_eV": -7.3, "upper_mark_eV": -6.6}, "Cu 3d": {"electrons_per_atom": 9.1, "centre_eV": -2.29, "lower_mark_eV": -4.7, "upper_mark_eV": -0.7}, "Pu 6d": {"electrons_per_atom": 1.6, "centre_eV": -3.91, "lower_mark_eV": -5.5, "upper_mark_eV": -2.3}, "Pu 5f": {"electrons_per_atom": 4.8, "centre_eV": -2.32, "lower_mark_eV": -3.9, "upper_mark_eV": -0.9}, "O 2p": {"electrons_per_atom": 4.5, "centre_eV": -2.89, "lower_mark_eV": -4.7, "upper_mark_eV": -1.0}}, "shares_within_0.3_eV_of_the_valence_band_top_percent": {"O 2p": 37, "Pu 5f": 36, "Cu 3d": 21, "Pu 6d": 1, "the rest": 5}, "shares_within_0.3_eV_of_the_conduction_band_bottom_percent": {"Pu 5f": 64, "O 2p": 16, "Cu 3d": 14, "Pu 6d": 1, "the rest": 4}, "shares_of_the_highest_filled_state_percent": {"Pu 5f": 50, "O 2p": 41, "Cu 3d": 4, "the rest": 5}, "shares_of_the_lowest_empty_state_percent": {"Pu 5f": 63, "Cu 3d": 18, "O 2p": 12, "the rest": 7}, "other_spins_edge_below_the_valence_band_top_eV": 0.27, "other_spins_edge_above_the_conduction_band_bottom_eV": 0.0, "top_and_bottom_have_opposite_spins": false}, "structure": {"cell": {"a": 7.213, "b": 7.305, "c": 7.607, "alpha": 64.37, "beta": 64.57, "gamma": 64.85}, "sites": [["Cs", "2i", 0.3777, 0.3755, 0.3689], ["Cu", "1a", 0, 0, 0], ["Pu", "1b", 0, 0, 0.5], ["Pu", "1c", 0, 0.5, 0], ["Pu", "1d", 0.5, 0, 0], ["O", "2i", 0.0403, 0.7015, 0.0631], ["O", "2i", 0.0655, 0.6935, 0.6732], ["O", "2i", 0.0827, 0.067, 0.6524], ["O", "2i", 0.3012, 0.355, 0.9493], ["O", "2i", 0.3012, 0.9329, 0.9545], ["O", "2i", 0.3376, 0.9297, 0.3012]], "relaxed_in": "r²SCAN+U (U = 1 eV on Pu)", "starting_structure": "a calculated one from the Alexandria database"}, "ground_state": {"method": "r²SCAN+U", "program": "dft", "energy_above_hull_meV_per_atom": 71, "magnetic_order": "ferromagnetic", "kind_of_order_is_decided_in_this_method": false}, "notes_on_the_results": {"notes": ["The highest energy at which Cs 5p holds most of the states is −6.98 eV, and the next band begins 0.85 eV above that.", "The remaining notes are on the crystal's structure and ground state.", "The crystal's relaxation began in space group R-3m with 18 atoms in the primitive cell, and didn't keep that symmetry.", "The ground state's moments on plutonium are the spins alone, without the orbital moments that spin–orbit coupling brings. The real moments on plutonium, and their order, may be quite different, or they may vanish.", "The magnetic order is undecided, since the lowest states are too close to rank with confidence.", "The electrons with a U may settle in several states, and this is the lowest that a search found in this cell.", "The crystal has moments on Cu, which has no U, and in our tests on such compounds the gap in r²SCAN+U was typically a third of HSE06's."]}, "run_times": {"this_property": ["r²SCAN+U single point with density of states (18 atoms, 5×5×5 k-mesh, 9×9×9 k-mesh for the density of states, spin-polarised): 4.1 min on 16 vCPUs (AMD EPYC)."]}}